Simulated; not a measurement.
{"reaction": "ZrCl3(OtBu) → ZrCl2(OtBu) + Cl", "what": "Loss of Cl from (tert-butoxo)trichlorozirconium as a radical, in the gas", "ligands": {"OtBu": "tert-butoxo"}, "about": "Each species is calculated as one uncharged molecule in vacuum, in its lowest form found, whatever its form in a real solid, liquid or vapour. Molecules are chosen to fill series, and some have never been made.", "series": ["Loss of Cl from MCl3(OtBu) as a radical, in the gas", "Loss of X from Zr(OtBu)X3 as a radical, in the gas", "Loss of Cl from ZrCl3Z as a radical, in the gas"], "method": {"program": "The DFT code, in Gaussian basis sets, with all electrons and scalar relativity (X2C).", "structures": "Shapes, conformers and spins were searched with the learned potential OrbMol-v2. The lowest few of each spin were then relaxed in PBE0-D3(BJ), which also gave the harmonic vibrations. That used x2c-TZVPPall on C and H, and the energies' basis on other atoms.", "energies": "Single points on those structures, each with a search for lower electronic states, in x2c-TZVPPall (quadruple zeta from K on) with added diffuse functions, and with no counterpoise correction. Open shells are unrestricted, and so is a singlet where that lowers it. Each species has the spin that is lowest in ωB97M-V, which is the main method. ωB97M(2) is a double hybrid. Its second-order term can fail badly for a partly filled d shell, above all in the first row.", "CCSD(T)": "On restricted Hartree–Fock orbitals, in x2c-TZVPPall, plus MP2's change on going to x2c-QZVPPall with added diffuse functions. Hf to Hg instead have cc-pwCVTZ-PP and cc-pwCVQZ-PP, with core potentials. The valence is correlated, with any shells just under it, and the rest is frozen. It isn't extrapolated to a complete basis.", "thermal_terms": "An ideal gas at 1 bar, of rigid rotors with PBE0-D3(BJ)'s unscaled harmonic vibrations. The entropy of modes under about 100 cm⁻¹ is damped by Grimme's formula. Only one conformer counts, so entropies and free energies of floppy molecules are rough. All the methods share these terms, and the spin–orbit shift.", "charges_and_bond_orders": "Intrinsic charges and spin populations come from the DFT code's own form of intrinsic atomic orbitals, and bond orders are Wiberg–Mayer indices in similar orbitals.", "spin_orbit_coupling": "Its shift is that of self-consistent two-component PBE0, in a triple-zeta basis with spin–orbit core potentials on heavy atoms. A light degenerate radical has its first-order lowering instead, and a free F, Cl or Br atom has its hydride's shift plus that lowering (an atom's from the DFT code's built-in PBE atom)."}, "check_against_measurements": "This reaction counts as unchecked, as the check had too few cases like it. On 30 measured transition metals' bond enthalpies (nearly all to F, Cl or methyl, and none of them to Zr or Hf), ωB97M-V is off by a mean of 18 kJ/mol (4.8%), and passes the marks that were set beforehand.", "check_of_the_search": "Of 139 random reactions that were searched again, with 2.5 times the effort and other random starts, 0 of 263 species and 2 of 32 saddles came out over 4 kJ/mol lower. The largest fall in a barrier was 41 kJ/mol (13%). The reaction enthalpies moved by a mean of 0.1 kJ/mol (0.04%). That leaves out 1 whose repeat hadn't ended.", "products_less_reactants": {"enthalpy_at_298_K_kJ_per_mol": {"ωB97M-V": 487.2, "PBE0-D3(BJ)": 485.0, "r²SCAN-D4": 490.8, "ωB97M(2)": 485.7, "CCSD(T)": 482.0}, "agreement": "The 5 values agree on its sign. They span 9 kJ/mol, or 2% of ωB97M-V's.", "its_parts_kJ_per_mol": {"ωB97M-V electronic energy": 493.4, "spin–orbit shift": -3.7, "PBE0-D3(BJ) zero-point energy": -4.3, "heating to 298 K": 1.9}, "PBE0-D3(BJ)_entropy_at_298_K_J_per_mol_K": 148, "ωB97M-V_Gibbs_energy_at_1_bar_kJ_per_mol": {"298 K": 443, "500 K": 413, "700 K": 382}, "D3(BJ)_dispersion's_part_of_PBE0's_value_kJ_per_mol": 9.2}, "the_broken_bond_in_PBE0-D3(BJ)": {"ligand": "Cl", "distances_Å": {"Zr–Cl": 2.347}, "bond_order": 0.97, "relaxed_force_constant_N_per_m": 227, "ligand's_intrinsic_charge_e": -0.38, "ligand's_Bader_charge_e": -0.64, "electronic_energy_to_part_the_unrelaxed_fragments_kJ_per_mol": 516, "their_relaxation_afterwards_kJ_per_mol": {"the rest": -26, "the ligand": 0}}, "ceilings_on_the_rate": {"method": "A rough ceiling, as no path was searched: the equilibrium constant, times the rate at which the two products would rejoin if every collision of hard spheres 5 Å across did so, and at most kT/h. A barrier to rejoining, a change of spin or the need to line up makes the real rate lower, perhaps by powers of ten. It's the forward rate alone, in the high-pressure limit, so a small molecule at a reactor's pressure can be far slower, and a surface far faster. The rates aren't checked against measurements, and an error of 10 kJ/mol changes one 8-fold at 300 °C. The methods share their entropies, whose error can be tenfold too, and isn't in the spread.", "200 °C": {"log10_of_the_rate_per_s": {"ωB97M-V": -36.2, "PBE0-D3(BJ)": -35.9, "r²SCAN-D4": -36.5, "ωB97M(2)": -36.0, "CCSD(T)": -35.6}, "spread_across_methods_in_powers_of_ten": 1.0, "in_ωB97M-V": {"set_by": "the products' parting", "ΔH_kJ_per_mol": 487, "log10_of_the_prefactor_of_exp(−ΔH/RT)_per_s": 17.6}}, "300 °C": {"log10_of_the_rate_per_s": {"ωB97M-V": -26.8, "PBE0-D3(BJ)": -26.6, "r²SCAN-D4": -27.1, "ωB97M(2)": -26.6, "CCSD(T)": -26.3}, "spread_across_methods_in_powers_of_ten": 0.8, "in_ωB97M-V": {"set_by": "the products' parting", "ΔH_kJ_per_mol": 487, "log10_of_the_prefactor_of_exp(−ΔH/RT)_per_s": 17.6}}, "400 °C": {"log10_of_the_rate_per_s": {"ωB97M-V": -20.2, "PBE0-D3(BJ)": -20.0, "r²SCAN-D4": -20.5, "ωB97M(2)": -20.1, "CCSD(T)": -19.8}, "spread_across_methods_in_powers_of_ten": 0.7, "in_ωB97M-V": {"set_by": "the products' parting", "ΔH_kJ_per_mol": 487, "log10_of_the_prefactor_of_exp(−ΔH/RT)_per_s": 17.6}}}, "species": [{"species": "ZrCl3(OtBu)", "name": "(tert-butoxo)trichlorozirconium", "formula": "C4H9Cl3OZr", "spin": "singlet", "starts_relaxed": {"by the learned potential": 24, "by DFT, until clearly higher": 2}, "in_PBE0-D3(BJ)": {"bonds_to_the_centre": [{"ligand": "Cl", "count": 3, "distances_Å": {"Zr–Cl": 2.347}, "bond_order": 0.97, "relaxed_force_constant_N_per_m": 227, "ligand's_intrinsic_charge_e": -0.38}, {"ligand": "OtBu", "count": 1, "distances_Å": {"Zr–O": 1.856}, "bond_order": 1.21, "relaxed_force_constant_N_per_m": 472, "ligand's_intrinsic_charge_e": -0.21}], "angles_degrees": {"Cl–Zr–Cl": [111], "Cl–Zr–O": [108]}, "centre's_charge_e": {"intrinsic": 1.36, "Bader": 2.44}, "dipole_moment_D": 4.04, "highest_filled_level_eV": -8.95, "orbital_gap_eV": 7.22, "zero_point_energy_kJ_per_mol": 339.5, "entropy_at_298_K_J_per_mol_K": 487, "strongest_harmonic_infrared_bands_[cm⁻¹,km/mol]": [[411, 224], [1072, 486], [1209, 233], [1395, 49], [3143, 98]], "atoms_Å": "Zr 0.000 0.000 0.000; Cl -0.110 1.263 1.975; Cl 2.226 -0.332 -0.660; Cl -1.238 1.005 -1.721; C -1.884 -2.907 2.013; C -1.323 -2.942 0.602; C -0.218 -3.975 0.470; C -2.418 -3.168 -0.425; O -0.748 -1.664 0.340; H -2.648 -2.133 2.100; H -2.334 -3.868 2.264; H -1.092 -2.696 2.733; H 0.580 -3.775 1.187; H -0.611 -4.975 0.660; H 0.206 -3.954 -0.535; H -2.894 -4.136 -0.263; H -3.180 -2.391 -0.348; H -2.005 -3.151 -1.435"}}, {"species": "ZrCl2(OtBu)", "name": "(tert-butoxo)dichlorozirconium", "formula": "C4H9Cl2OZr", "spin": "doublet", "⟨S²⟩_in_ωB97M-V": 0.751, "starts_relaxed": {"by the learned potential": 32, "by DFT, until clearly higher": 1}, "in_PBE0-D3(BJ)": {"bonds_to_the_centre": [{"ligand": "Cl", "count": 2, "distances_Å": {"Zr–Cl": 2.36}, "bond_order": 0.93, "relaxed_force_constant_N_per_m": 211, "ligand's_intrinsic_charge_e": -0.43}, {"ligand": "OtBu", "count": 1, "distances_Å": {"Zr–O": 1.871}, "bond_order": 1.18, "relaxed_force_constant_N_per_m": 440, "ligand's_intrinsic_charge_e": -0.25}], "angles_degrees": {"Cl–Zr–Cl": [125], "Cl–Zr–O": [117]}, "centre's_charge_e": {"intrinsic": 1.1, "Bader": 1.96}, "centre's_intrinsic_spin_population": 1.05, "dipole_moment_D": 3.87, "highest_filled_level_eV": -5.48, "orbital_gap_eV": 3.56, "zero_point_energy_kJ_per_mol": 335.2, "entropy_at_298_K_J_per_mol_K": 470, "strongest_harmonic_infrared_bands_[cm⁻¹,km/mol]": [[407, 118], [1067, 416], [1214, 238], [1393, 50], [3141, 106]], "atoms_Å": "Zr 0.000 0.000 0.000; Cl -1.234 -1.688 1.095; Cl -0.348 2.320 0.252; C 2.021 -2.336 -2.577; C 2.394 -0.963 -2.045; C 2.481 0.057 -3.168; C 3.688 -1.016 -1.251; O 1.364 -0.546 -1.159; H 2.787 -2.701 -3.263; H 1.923 -3.049 -1.757; H 1.072 -2.292 -3.113; H 1.534 0.112 -3.706; H 3.264 -0.220 -3.875; H 2.710 1.046 -2.767; H 4.514 -1.332 -1.890; H 3.925 -0.032 -0.843; H 3.600 -1.723 -0.425"}}, {"species": "Cl", "name": "chlorine atom", "formula": "Cl", "smiles": "[Cl]", "spin": "doublet", "⟨S²⟩_in_ωB97M-V": 0.752}], "run_times": ["search over shapes, conformers and spins, with the learned potential OrbMol-v2, 2 runs (17 to 18 atoms): 85 to 87 s each on 4 vCPUs (AMD EPYC).", "PBE0-D3(BJ) relaxations and vibrations, in the DFT code, 2 runs (17 to 18 atoms): 404 to 473 s each on 8 vCPUs (AMD EPYC).", "single points in four functionals, with PBE0's charges and bond orders, in the DFT code, 2 runs (17 to 18 atoms): 225 to 368 s each on 8 vCPUs (AMD EPYC).", "PBE0-D3(BJ) relaxations and vibrations, in the DFT code (1 atoms): 5 s on 4 vCPUs (Intel Xeon).", "single points in four functionals, with PBE0's charges and bond orders, in the DFT code (1 atoms): 7 s on 4 vCPUs (Intel Xeon).", "PBE0 single points without and with spin–orbit coupling, in the DFT code, 2 runs (17 to 18 atoms): 23 to 116 s each on 8 vCPUs (AMD EPYC).", "CCSD(T) in a triple-zeta basis, and MP2 in a quadruple-zeta one, in the DFT code (18 atoms): 655 s on 32 vCPUs (Intel Xeon).", "CCSD(T) in a triple-zeta basis, and MP2 in a quadruple-zeta one, in the DFT code (17 atoms): 56 s on one H200.", "PBE0 single points without and with spin–orbit coupling, in the DFT code (2 atoms): 3 s on 4 vCPUs (AMD EPYC).", "CCSD(T) in a triple-zeta basis, and MP2 in a quadruple-zeta one, in the DFT code (1 atoms): 4 s on 4 vCPUs (AMD EPYC).", "PBE0-D3(BJ) single points of the two unrelaxed fragments, in the DFT code (17 atoms): 18 s on 8 vCPUs (AMD EPYC)."]}